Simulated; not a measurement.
{"formula": "C11H15N5O3S", "space_group": "P2_1", "property": "relaxed structure and formation energy", "method": {"name": "r²SCAN+rVV10", "program": "dft", "known_error": "On molecular and organic crystals with hydrogen in our tests, none with a Hubbard U, it put 14 formation energies 0.1 eV per atom below their measured enthalpies, and made volumes 5% too small, on average. Its competing phases and elements may have used any of our builds. Put on one zero, their energies agreed within 0.13 meV per atom in nine of ten, but about one magnetic run in fifty ended in another state."}, "notes": ["The hull is built from a list of measured and predicted phases of these elements, in the same method. Most of those were relaxed by a learned potential and then loosely by DFT, which in a few left the potential's cell as it was.", "The formation energy leaves out zero-point energy, which matters with so much hydrogen, and in our tests those of compounds rich in N–H bonds lay 0.06 to 0.19 eV per atom below their measured enthalpies.", "The cohesive energy is relative to free atoms, and not to free molecules.", "An organic compound can lie far above the hull and still keep, since its bonds change only over high barriers.", "The groups are judged by their atoms' distances, and leave out bonds to metals.", "A label such as C1 counts that element's sites, in the structure's order.", "The formation energy is relative to graphite, H₂ molecules, O₂ molecules, N₂ molecules and orthorhombic S₈.", "Our list of phases has no other structure of this formula, so none was compared.", "In a crystal of molecules, the gap in r²SCAN+rVV10 was typically 35 to 45% narrower than by G₀W₀ in our tests."], "structure": {"cell": {"a": 9.346, "b": 6.422, "c": 10.345, "beta": 98.33}, "sites": [["C", "2a", 0.0162, 0, 0.1193], ["C", "2a", 0.0356, 0.4268, 0.2944], ["C", "2a", 0.0574, 0.5887, 0.7711], ["C", "2a", 0.0938, 0.8196, 0.7851], ["C", "2a", 0.1012, 0.2632, 0.3942], ["C", "2a", 0.3591, 0.2391, 0.5085], ["C", "2a", 0.383, 0.7421, 0.4415], ["C", "2a", 0.3674, 0.7284, 0.0432], ["C", "2a", 0.466, 0.2419, 0.7149], ["C", "2a", 0.4597, 0.234, 0.3248], ["C", "2a", 0.4932, 0.2339, 0.4621], ["H", "2a", 0.001, 0.5645, 0.3432], ["H", "2a", 0.0629, 0.8477, 0.151], ["H", "2a", 0.0668, 0.4695, 0.9643], ["H", "2a", 0.0835, 0.2987, 0.4939], ["H", "2a", 0.1151, 0.4739, 0.2327], ["H", "2a", 0.11, 0.8709, 0.8869], ["H", "2a", 0.1549, 0.4975, 0.7638], ["H", "2a", 0.1978, 0.1612, 0.1482], ["H", "2a", 0.1713, 0.8029, 0.4001], ["H", "2a", 0.2399, 1.0012, 0.719], ["H", "2a", 0.2331, 0.7706, 0.5653], ["H", "2a", 0.3087, 0.8662, 0.067], ["H", "2a", 0.3172, 0.5874, 0.0741], ["H", "2a", 0.3706, 0.7236, 0.9384], ["H", "2a", 0.4682, 0.7293, 0.7478], ["O", "2a", 0.0323, 0.0703, 0.3554], ["O", "2a", 0.1203, 0.1318, 0.0754], ["O", "2a", 0.2229, 0.8524, 0.7287], ["N", "2a", 0.2566, 0.2456, 0.401], ["N", "2a", 0.2483, 0.7476, 0.4705], ["N", "2a", 0.3186, 0.2407, 0.2891], ["N", "2a", 0.3392, 0.2388, 0.6343], ["N", "2a", 0.4004, 0.746, 0.3152], ["S", "2a", 0.4468, 0.2411, 0.881]], "relaxed_in": "r²SCAN+rVV10", "before_relaxation": {"source": "a measured one from the Crystallography Open Database", "space_group": "P2_1", "cell": {"a": 9.447, "b": 6.68, "c": 10.61, "beta": 98.56}, "sites": [["C", "2a", 0.0067, 0, 0.1239], ["C", "2a", 0.0329, 0.4163, 0.2854], ["C", "2a", 0.0602, 0.5892, 0.7683], ["C", "2a", 0.097, 0.8105, 0.7857], ["C", "2a", 0.0997, 0.2647, 0.3846], ["C", "2a", 0.3532, 0.2489, 0.4991], ["C", "2a", 0.3925, 0.7509, 0.4451], ["C", "2a", 0.3969, 0.7349, 0.0531], ["C", "2a", 0.4523, 0.2536, 0.7013], ["C", "2a", 0.4578, 0.2396, 0.3231], ["C", "2a", 0.4875, 0.2441, 0.4585], ["H", "2a", 0.0049, 0.5369, 0.3262], ["H", "2a", 0.0503, 0.8737, 0.1533], ["H", "2a", 0.0698, 0.4698, 0.9451], ["H", "2a", 0.0759, 0.303, 0.4681], ["H", "2a", 0.0997, 0.4519, 0.2279], ["H", "2a", 0.1126, 0.8475, 0.8761], ["H", "2a", 0.1477, 0.5148, 0.7598], ["H", "2a", 0.1713, 0.1478, 0.1316], ["H", "2a", 0.1875, 0.7644, 0.4073], ["H", "2a", 0.2266, 0.9641, 0.7102], ["H", "2a", 0.2404, 0.7555, 0.5466], ["H", "2a", 0.3462, 0.8571, 0.0629], ["H", "2a", 0.3481, 0.6254, 0.0865], ["H", "2a", 0.4009, 0.7122, 0.9643], ["H", "2a", 0.4731, 0.7342, 0.7307], ["O", "2a", 0.0367, 0.0756, 0.3498], ["O", "2a", 0.109, 0.1121, 0.0738], ["O", "2a", 0.2222, 0.8452, 0.7285], ["N", "2a", 0.2543, 0.252, 0.393], ["N", "2a", 0.2573, 0.7578, 0.4692], ["N", "2a", 0.3183, 0.2442, 0.2847], ["N", "2a", 0.3287, 0.2511, 0.6208], ["N", "2a", 0.4135, 0.7549, 0.3224], ["S", "2a", 0.4238, 0.2534, 0.8613]]}}, "values": {"formation_energy_eV_per_atom": -0.214, "energy_above_hull_meV_per_atom": 221, "cohesive_energy_eV_per_atom": 4.66, "band_gap_eV": 3.38, "gap_is_direct": false, "least_direct_gap_eV": 3.41, "density_g_per_cm3": 1.61, "volume_Å3_per_atom": 8.78, "magnetic_order": "none", "covalent_groups_of_non_metals_per_formula_unit": {"C11H15N5O3S": 1}, "dimensions_of_bonding": 0, "is_polar": true, "nearest_neighbours_Å": {"H–O": 0.98, "H–N": 1.01, "C–H": 1.08, "C–N": 1.32, "C–C": 1.41, "C–O": 1.41, "C–S": 1.75}, "neighbours": {"C1": "2 H at 1.09 and 1.10 Å (106° apart), 1 O at 1.41 Å and 1 C at 1.52 Å (O–C–C 115°)", "C2": "2 H at 1.09 Å (109° apart) and 2 C at 1.52 and 1.54 Å (C–C–C 105°)", "C3 and C4": "1 H at 1.09 to 1.10 Å, 1 O at 1.43 to 1.45 Å and 2 C at 1.52 Å", "C5": "1 H at 1.09 Å, 1 O at 1.43 Å, 1 N at 1.45 Å and 1 C at 1.54 Å", "C6 and C7": "2 N at 1.34 to 1.36 Å and 1 C at 1.41 Å", "C8": "3 H at 1.09 Å and 1 S at 1.80 Å", "C9": "2 N at 1.33 and 1.35 Å (129° apart) and 1 S at 1.75 Å", "C10": "1 H at 1.08 Å, 1 N at 1.32 Å and 1 C at 1.41 Å (N–C–C 110°)", "C11": "3 C at 1.41 Å", "H1, H2, H3, H4, H5, H6, H7, H12, H13, H14 and H15": "1 C at 1.08 to 1.10 Å", "H8": "1 O at 0.98 Å, facing 1 N at 1.78 Å (O–H···N 171°)", "H9": "1 N at 1.01 Å, facing 1 O at 2.16 Å (N–H···O 141°)", "H10": "1 O at 0.98 Å, facing 1 N at 2.05 Å (O–H···N 150°)", "H11": "1 N at 1.02 Å, facing 1 O at 1.79 Å (N–H···O 170°)", "O1": "2 C at 1.43 and 1.45 Å (111° apart)", "O2 and O3": "1 H at 0.98 Å and 1 C at 1.41 to 1.43 Å", "N1": "2 C at 1.36 and 1.45 Å and 1 N at 1.37 Å", "N2": "2 H at 1.01 and 1.02 Å (117° apart) and 1 C at 1.34 Å", "N3": "1 C at 1.32 Å and 1 N at 1.37 Å (C–N–N 107°)", "N4 and N5": "2 C at 1.33 to 1.35 Å (112 to 119° apart)", "S": "2 C at 1.75 and 1.80 Å (101° apart)"}, "lowest_mixture_of_other_formulas": [{"formula": "NH4CH2O2N", "space_group": "Ibam", "share_of_atoms": 0.471, "formation_energy_eV_per_atom": -0.731, "structure_is_from": "the Materials Project"}, {"formula": "C", "share_of_atoms": 0.262}, {"formula": "(NH4)2S", "space_group": "Fm-3m", "share_of_atoms": 0.183, "formation_energy_eV_per_atom": -0.377, "structure_is_from": "OQMD"}, {"formula": "C3H6N6", "space_group": "P2_1/c", "share_of_atoms": 0.048, "formation_energy_eV_per_atom": -0.23}, {"formula": "(NH4)2S5", "space_group": "P2_1/c", "share_of_atoms": 0.036, "formation_energy_eV_per_atom": -0.3, "structure_is_from": "the Materials Project"}], "energy_above_that_mixture_meV_per_atom": 221}, "measured": ["Measured at an unlisted temperature: a = 9.447 Å, b = 6.680 Å, c = 10.610 Å and β = 98.56° (Seela et al., Acta Crystallographica C, 2005; COD 2015035). The relaxed volume is 7.2% smaller. In the measured cell, the relaxed fractional coordinates put every atom but H within 0.29 Å of its measured place, and every H within 0.38 Å. A measured place of H is often rough, above all where it was found with X-rays, which hardly see H and put it too near the atom that it is bonded to."], "notes_on_the_results": {"notes": ["DFT reaches this structure both by itself and after a learned potential has taken the relaxation's first steps. No distortion of lower symmetry was looked for, except any that an order of spins or orbitals brings, so the crystal may be unstable against one.", "Its volume ends 7% smaller than in the measured structure from which it began. The calculation leaves out thermal and zero-point expansion.", "The strongest bonds, judged by their lengths, form separate C₁₁H₁₅O₃N₅S groups, and the shortest contact between those is H–O at 1.79 Å. Between atoms other than H it is O–N at 2.80 Å.", "No moments survive from a start with parallel spins.", "The band gap is indirect, from the zone-boundary point k = (0.5, 0, 0) to the zone-boundary point k = (0.5, 0, −0.5). The least direct gap lies at the zone-boundary point k = (0.5, 0, −0.5). Here k is in the reciprocal axes of the conventional cell."]}, "run_times": {"relaxation_and_ground_state": ["The learned potential PET-MAD, first guess at the structure, which DFT may not use (70 atoms): 54 s on 4 vCPUs (AMD EPYC).", "r²SCAN+rVV10 single point, 2 runs (70 atoms, 18 k-points, spin-polarised): 13 to 47 s each on 16 vCPUs.", "r²SCAN+rVV10 relaxation, 4 runs (70 atoms): from 22 s (12 k-points, 14 steps) to 67 s (18 k-points, 14 steps) on 16 vCPUs, summing to 2.8 min.", "r²SCAN+rVV10 single point with band energies, 3 runs (70 atoms, 18 k-points): from 22 s (bands at 55 k-points) to 30 s (bands at 35 k-points) on 16 vCPUs, summing to 74 s.", "Together these used 84 vCPU-minutes."]}}